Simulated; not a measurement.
{"formula": "NiRu2Pt2", "space_group": "I4/mmm", "property": "Bader charges", "method": {"name": "r²SCAN, with Bader's analysis of the density", "program": "our DFT code", "known_error": "In our tests on over 100 crystals, our DFT code's and VASP's mean charges of an element differed by 0.01 e in the median, and by about 0.3 e at most, in perchlorates, where our DFT code's match a calculation with all the electrons."}, "notes": ["A Bader charge is not an oxidation state: in a salt it's usually smaller, and in an alloy it also counts how the atoms share the space.", "Our own script averages the atoms' charges, and gives any maximum of the density on a bond between two like atoms of a non-metal or metalloid to those atoms.", "Electrons between the atoms, as in an electride, count as an atom's unless the density has a maximum there.", "The values leave out spin–orbit coupling.", "The remaining notes are on the crystal's structure and ground state.", "r²SCAN can give a metal moments that are too large, or that the real one lacks, and can choose the wrong order."], "caution": "The crystal's structure or ground state is in some doubt; see the notes after the results.", "structure": {"cell": {"a": 2.705, "c": 18.727}, "sites": [["Ni", "2a", 0, 0, 0], ["Ru", "4e", 0, 0, 0.2036], ["Pt", "4e", 0, 0, 0.4041]], "relaxed_in": "r²SCAN", "starting_structure": "a calculated one from the Alexandria database"}, "values": {"mean_charges_e": {"Ni": 0.42, "Ru": 0.2, "Pt": -0.41}, "mean_basin_volumes_Å3": {"Ni": 9.9, "Ru": 13.1, "Pt": 16.2}}, "ground_state": {"method": "r²SCAN", "program": "our DFT code", "energy_above_hull_meV_per_atom": 26, "magnetic_order": "ferromagnetic", "kind_of_order_is_decided_in_this_method": false}, "notes_on_the_results": {"notes": ["The remaining notes are on the crystal's structure and ground state.", "The magnetic order is undecided, since the lowest states are too close to rank with confidence."]}, "run_times": {"this_property": ["Our DFT code, r²SCAN single point with Bader charges (5 atoms, 1,600 k-points, spin-polarised): 71 s on 4 vCPUs (AMD EPYC)."]}}